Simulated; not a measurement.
{"formula": "Sr3RhTi2O9", "space_group": "P4/mmm", "property": "magnetocrystalline anisotropy and orbital moments", "method": {"name": "r²SCAN with spin–orbit coupling, by second variation with a local stand-in for r²SCAN's exchange–correlation kernel in the spins' response", "program": "dft", "known_error": "On 20 ferromagnetic metals in our tests, given their measured structures and orders, it had the measured easy direction for 15 and the anisotropy constant within a factor of two for 10, but another order can reverse its sign."}, "notes": ["These values belong to the calculated collinear order, which may well not be the real one, and another order would have others.", "The finest k-mesh has 1,600 points, with 106 empty bands and a smearing of 0.1 eV.", "An element's sites are numbered as they come in the structure.", "The remaining notes are on the crystal's structure and ground state.", "Without a U, r²SCAN can turn an insulating oxide or halide with moments into a metal.", "r²SCAN can give a metal moments that are too large, or that the real one lacks, and can choose the wrong order."], "caution": "The crystal's structure or ground state is in some doubt; see the notes after the results.", "structure": {"cell": {"a": 3.913, "c": 11.739}, "sites": [["Sr", "1a", 0, 0, 0], ["Sr", "2g", 0, 0, 0.3315], ["Rh", "1d", 0.5, 0.5, 0.5], ["Ti", "2h", 0.5, 0.5, 0.166], ["O", "1c", 0.5, 0.5, 0], ["O", "2e", 0, 0.5, 0.5], ["O", "2h", 0.5, 0.5, 0.3307], ["O", "4i", 0, 0.5, 0.1653]], "relaxed_in": "r²SCAN", "starting_structure": "a calculated one, made by putting other elements into a structure from the Materials Project or the Crystallography Open Database and relaxing it with the learned potential PET-OMat"}, "values": {"anisotropy_constant_MJ_per_m3": null}, "ground_state": {"method": "r²SCAN", "program": "dft", "energy_above_hull_meV_per_atom": 20, "magnetic_order": "ferromagnetic", "kind_of_order_is_decided_in_this_method": false}, "notes_on_the_results": {"notes": ["None of the figures below is given as a value, since it is an oxide or a halide that comes out as a metal, which is often false and then spoils the anisotropy.", "Spin–orbit coupling is added to the collinear state by second variation. In r²SCAN the spin moments within atomic spheres are Rh 0.58, O2 0.17 μB. The net spin moment gives μ₀M = 0.07 T.", "The easy axis comes out as c. Spins at right angles to it, along a, cost 1.18 meV per magnetic atom more, so K = 1.05 MJ/m³, to within about 0.17 from the k-points and their smearing.", "Orbital moments within atomic spheres, in second variation, with the spins along c and then along a, and positive where parallel to the atom's spin: Rh 0.044 and 0.050; O2 0.005 and 0.009; O3 0.003 and 0.001 μB.", "The remaining notes are on the crystal's structure and ground state.", "Another structure of this formula, one from Alexandria in space group P-3m1, lies 20 meV per atom below the crystal.", "The magnetic order is undecided, since the lowest states are too close to rank with confidence.", "The ground state leaves out spin–orbit coupling, which is strong on Rh, and can change or remove the moments, and with them the order and any gap."]}, "run_times": {"this_property": ["r²SCAN single point with force-theorem magnetic anisotropy, 2 runs (15 atoms, 200 k-points, spin-polarised): 30 s and 50 s (1,600-point k-mesh for the non-self-consistent bands) on 16 vCPUs (AMD EPYC).", "pymatgen, Ewald sums of magnetic dipoles: 1 s on 4 vCPUs (AMD EPYC).", "Together these used 21 vCPU-minutes."]}}